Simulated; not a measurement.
{"formula": "BiScO3", "space_group": "C2/c", "property": "core-level shift in X-ray photoemission", "of": {"line": "O 1s", "reference": "IrO₂, in space group 136"}, "method": {"name": "r²SCAN without spin–orbit coupling, with a core electron taken out of one atom in a supercell of 60 atoms, and the valence electrons relaxed (ΔSCF). Our own script subtracts the reference crystal's result", "program": "VASP 6.6.1, with our DFT code and pydefect 0.10.1 for a charged supercell's images", "known_error": "In our tests on 16 lines of oxides with a gap, 11 shifts were 0.4 to 1.5 eV above the measured ones, by 1.1 on average, and the others, which were Ti's and those of the narrow-gap Bi₂O₂Se, were up to 0.8 below them."}, "notes": ["The hole leaves the supercell charged. The screening part includes a correction of +0.42 eV for its periodic images, with the electrons' permittivity of 5.0 to 5.5 that our DFT code gives in r²SCAN.", "Counted from the valence band's top, as the known error's measurements of such crystals are too, a shift tells as much of that top as of the atom's charge. Counted from the Fermi level, as most spectra are, the line would lie higher by up to that top's real distance from the conduction band. The top is r²SCAN's, whose error differs between kinds of state, so a small shift between two crystals with unlike tops may be the functional's.", "The sites of O are numbered as the structure lists them, and a value without a site is the mean over its atoms.", "A positive shift is a higher binding energy than the reference's. The initial-state part is from the level's depth in the ground state, and the screening part is positive where the hole is screened less well than in the reference. Satellites, vibrations and surfaces are left out.", "The level's depth is from the crystal's own cell, and the screening part from two runs of the supercell with the same settings, with the hole and without. There the hole's atom is a species of its own, and the others may have softer PAW files.", "The reference was calculated at its measured structure.", "The remaining notes are on the crystal's structure and ground state.", "With spin–orbit coupling a gap in r²SCAN is usually too narrow, so it needn't be nearer the real one than the gap without."], "values": {"binding_energy_from_the_valence_band_top_eV": 527.71, "binding_energy_shift_eV": -2.29, "initial_state_part_eV": -3.38, "screening_part_eV": 1.09, "binding_energy_from_the_valence_band_top_by_site_eV": {"O1": 527.78, "O2": 527.59, "O3": 527.77}, "binding_energy_shift_by_site_eV": {"O1": -2.22, "O2": -2.41, "O3": -2.23}, "initial_state_part_by_site_eV": {"O1": -3.34, "O2": -3.5, "O3": -3.29}, "screening_part_by_site_eV": {"O1": 1.12, "O2": 1.08, "O3": 1.07}, "counted_from": "the valence band's top", "reference_counted_from": "the Fermi level"}, "structure": {"cell": {"a": 9.889, "b": 5.834, "c": 10.063, "beta": 108.47}, "sites": [["Bi", "8f", 0.1354, 0.1826, 0.6337], ["Sc", "4c", 0.25, 0.25, 0], ["Sc", "4e", 0, 0.2479, 0.25], ["O", "8f", 0.0809, 0.182, 0.082], ["O", "8f", 0.1474, 0.0317, 0.8344], ["O", "8f", 0.1602, 0.4642, 0.3673]], "relaxed_in": "r²SCAN", "starting_structure": "a calculated one from the Materials Project"}, "ground_state": {"method": "r²SCAN", "program": "our DFT code", "energy_above_hull_meV_per_atom": 25, "magnetic_order": "none"}, "notes_on_the_results": {"notes": ["The remaining notes are on the crystal's structure and ground state.", "The crystal's relaxation began in space group Cc with 20 atoms in the primitive cell, and ended within 0.03 Å of the higher symmetry of space group C2/c.", "Without spin–orbit coupling, a wide gap in r²SCAN of an oxide of Bi is typically within about 10% of the measured edge of absorption."]}, "run_times": {"this_property": ["Our DFT code, r²SCAN DFPT permittivity and Born charges with their ground state (20 atoms, 32 k-points, 32-point k-mesh for the density and further k-points of its own for the field's response): 78 s on 16 vCPUs (Intel Xeon).", "pydefect, image-charge correction: 2 s on 4 vCPUs (AMD EPYC).", "Its runs, timed or not, include those on its reference."]}}